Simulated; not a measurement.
{"formula": "BaBiP", "space_group": "Cmcm", "property": "electric field gradients and quadrupole couplings", "method": {"name": "r²SCAN+rVV10", "program": "dft", "known_error": "In our tests on 74 crystals, 83 quadrupole couplings of various elements lay typically 10% from the measured ones, and within 25% four times in five, though small ones can be far off."}, "notes": ["The gradients are for atoms at rest. Vzz is the tensor's principal value of largest size. A coupling is the size of eQVzz/h, for the isotope's tabulated quadrupole moment Q (Stone, IAEA, INDC(NDS)-0833, 2021, and for Bi arXiv:2503.19488). The gradients are calculated with harder PAW data than usual, which can change the gradients at elements other than Bi by about a tenth.", "Spin–orbit coupling is left out, which can move the gradients at and beside Bi. In our tests it moved some heavy elements' by next to nothing, and Bi's in Bi₂Se₃ by over half."], "caution": "Some of these results are doubtful; see the notes after them.", "structure": {"cell": {"a": 4.583, "b": 19.644, "c": 4.246}, "sites": [["Ba", "4c", 0, 0.0944, 0.25], ["Bi", "4c", 0, 0.7464, 0.25], ["P", "4c", 0, 0.473, 0.25]], "relaxed_in": "r²SCAN+rVV10", "starting_structure": "a calculated one from the Alexandria database"}, "values": {"sites": {"Ba": {"Vzz_1e21_V_per_m2": 2.02, "asymmetry": 0.16, "isotope": "137Ba", "quadrupole_coupling_size_MHz": 11.5, "highest_NQR_line_MHz": 5.8}, "Bi": {"Vzz_1e21_V_per_m2": -90.5, "asymmetry": 0.11, "Vzz_axis": "along b", "isotope": "209Bi", "quadrupole_coupling_size_MHz": 923, "highest_NQR_line_MHz": 154}, "P": {"Vzz_1e21_V_per_m2": 11.5, "asymmetry": 0.26}}}, "ground_state": {"method": "r²SCAN+rVV10", "program": "dft", "energy_above_hull_meV_per_atom": 51, "magnetic_order": "none"}, "notes_on_the_results": {"notes": ["By Löwdin's projections, Bi's p orbital along the axis of Vzz holds 1.39 electrons, and the two across it 0.96 each on average. These counts move charge from anions to cations, so they compare only between sites with like neighbours, and to about 0.03 electron. In our tests such counts followed large changes of a gradient, but not always those of about 10%.", "At Ba and P, a coarser mesh of k-points may change the gradient by up to a quarter, or by 0.04 × 10²¹ V/m² where it is small."]}, "run_times": {"this_property": ["r²SCAN+rVV10 single point with electric field gradients, 2 runs (6 atoms, 800 eV cutoff): 26 s (1,024 k-points) and 31 s (2,016 k-points) on 16 vCPUs (AMD EPYC).", "r²SCAN+rVV10 single point (6 atoms, 512 k-points): 25 s on 4 vCPUs (AMD EPYC).", "Together these used 17 vCPU-minutes."]}}